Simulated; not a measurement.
{"formula": "LiCa2YSe4", "space_group": "P2/m", "property": "relaxed structure and formation energy", "method": {"name": "r²SCAN", "program": "dft", "known_error": "On compounds other than oxides and halides in our tests, it missed measured formation enthalpies by 0.06 eV per atom and volumes by 1.6% on average. Its competing phases and elements may have used any of our builds. Put on one zero, their energies agreed within 0.13 meV per atom in nine of ten, but about one magnetic run in fifty ended in another state."}, "notes": ["A learned potential took the relaxation's first steps, and DFT finished it. No distortion of lower symmetry was looked for, except any that an order of spins or orbitals brings, so the crystal may be unstable against one.", "The hull is built from a list of measured and predicted phases of these elements, in the same method. Most of those were relaxed by a learned potential and then loosely by DFT, which in a few left the potential's cell as it was.", "In our tests the cohesive energies of 22 transition metals missed by 0.4 eV per atom on average, and a compound carries its elements' errors in proportion.", "A label such as Ca1 counts that element's sites, in the structure's order.", "The formation energy is relative to bcc Li, fcc Ca, hcp Y (ferromagnetic in r²SCAN, unlike the real metal; the moments lower that metal by about 40 meV per Y atom) and trigonal Se.", "Our list of phases has no other structure of this formula, so none was compared.", "The gap in r²SCAN is typically 20 to 30% too narrow, by our tests."], "values": {"formation_energy_eV_per_atom": -2.113, "energy_above_hull_meV_per_atom": 30, "cohesive_energy_eV_per_atom": 4.61, "band_gap_eV": 1.66, "gap_is_direct": true, "least_direct_gap_eV": 1.66, "density_g_per_cm3": 4.14, "volume_Å3_per_atom": 24.67, "magnetic_order": "none", "dimensions_of_bonding": 3, "is_polar": false, "nearest_neighbours_Å": {"Li–Se": 2.83, "Y–Se": 2.84, "Ca–Se": 2.93}, "neighbours": {"Li": "6 Se (2 at 2.83 and 4 at 2.91 Å) [LiSe₆ octahedron]", "Ca1": "6 Se (2 at 2.93 and 4 at 2.96 Å) [CaSe₆ octahedron]", "Ca2": "6 Se at 2.94 Å [CaSe₆ octahedron]", "Y": "6 Se (2 at 2.84 and 4 at 2.89 Å) [YSe₆ octahedron]", "Se1": "1 Li at 2.83 Å, 2 Y at 2.89 Å and 3 Ca (1 at 2.94 and 2 at 2.96 Å)", "Se2": "1 Y at 2.84 Å, 2 Li at 2.91 Å and 3 Ca (1 at 2.93 and 2 at 2.94 Å)"}, "lowest_mixture_of_other_formulas": [{"formula": "CaSe", "space_group": "Fm-3m", "share_of_atoms": 0.5, "formation_energy_eV_per_atom": -2.324, "structure_is_from": "the Materials Project"}, {"formula": "LiYSe2", "space_group": "R-3m", "share_of_atoms": 0.5, "formation_energy_eV_per_atom": -1.961, "structure_is_from": "the Materials Project"}], "energy_above_that_mixture_meV_per_atom": 30}, "structure": {"cell": {"a": 7.086, "b": 4.14, "c": 7.104, "beta": 108.75}, "sites": [["Li", "1a", 0, 0, 0], ["Ca", "1f", 0, 0.5, 0.5], ["Ca", "1g", 0.5, 0, 0.5], ["Y", "1e", 0.5, 0.5, 0], ["Se", "2m", 0.252, 0, 0.7612], ["Se", "2n", 0.2511, 0.5, 0.2429]], "relaxed_in": "r²SCAN", "before_relaxation": {"source": "a calculated one from the Alexandria database", "space_group": "P2/m", "cell": {"a": 7.113, "b": 4.156, "c": 7.131, "beta": 108.75}, "sites": [["Li", "1a", 0, 0, 0], ["Ca", "1f", 0, 0.5, 0.5], ["Ca", "1g", 0.5, 0, 0.5], ["Y", "1e", 0.5, 0.5, 0], ["Se", "2m", 0.2514, 0, 0.7618], ["Se", "2n", 0.25, 0.5, 0.2418]]}}, "notes_on_the_results": {"notes": ["Through its 6 Se, Li shares edges with 2 Li, 6 Ca and 4 Y, and corners with 6 Ca. Through its 6 Se, Ca1 shares edges with 4 Li, 6 Ca and 2 Y, and corners with 6 Y. Through its 6 Se, Ca2 shares edges with 2 Li, 6 Ca and 4 Y, and corners with 6 Li. Through its 6 Se, Y shares edges with 4 Li, 6 Ca and 2 Y, and corners with 6 Ca.", "No moments survive from a start with parallel spins.", "The band gap is direct, at Γ."]}, "run_times": {"relaxation_and_ground_state": ["The learned potential PET-MAD, first guess at the structure, which DFT may not use (8 atoms): 18 s on 4 vCPUs (Intel Xeon).", "r²SCAN single point, 2 runs (8 atoms): 24 s (210 k-points) and 27 s (54 k-points, spin-polarised) on 4 vCPUs (Intel Xeon).", "r²SCAN relaxation (8 atoms, 54 k-points, 4 steps): 18 s on 4 vCPUs (Intel Xeon).", "r²SCAN single point with band energies, 2 runs (8 atoms, 54 k-points): 11 s (bands at 5 k-points) and 34 s (bands at 114 k-points) on 4 vCPUs (Intel Xeon).", "Together these used 8.8 vCPU-minutes."]}}